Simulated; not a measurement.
{"formula": "SrAgCrTe3", "space_group": "P2_1/m", "property": "Bader charges", "method": {"name": "r²SCAN+rVV10, with Bader's analysis of the density", "program": "our DFT code", "known_error": "In our tests on over 100 crystals, our DFT code's and VASP's mean charges of an element differed by 0.01 e in the median, and by about 0.3 e at most, in perchlorates, where our DFT code's match a calculation with all the electrons."}, "notes": ["Sites are numbered by element in the order of the structure's list, and are given only where an element's atoms differ by 0.05 e or more.", "A Bader charge is not an oxidation state: in a salt it's usually smaller, and in an alloy it also counts how the atoms share the space.", "Our own script averages the atoms' charges, and gives any maximum of the density on a bond between two like atoms of a non-metal or metalloid to those atoms.", "The values leave out spin–orbit coupling.", "The remaining notes are on the crystal's structure and ground state.", "The ground state's band edges weren't searched for again with spin–orbit coupling, so its gap with that may be too wide. The ground state's two gaps alone don't show whether spin–orbit coupling has inverted the bands.", "r²SCAN+rVV10 can choose the wrong magnetic order, or give one to a crystal that really has none."], "caution": "The crystal's structure or ground state is in some doubt; see the notes after the results.", "values": {"mean_charges_e": {"Ag": 0.02, "Sr": 1.47, "Cr": 1.04, "Te": -0.84}, "charges_of_unlike_sites_e": {"Te1": -0.9, "Te2": -0.85, "Te3": -0.79}, "mean_basin_volumes_Å3": {"Ag": 20.0, "Sr": 20.0, "Cr": 12.9, "Te": 36.8}}, "structure": {"cell": {"a": 8.155, "b": 4.256, "c": 9.749, "beta": 105}, "sites": [["Ag", "2e", 0.0765, 0.25, 0.0884], ["Sr", "2e", 0.2099, 0.25, 0.7708], ["Cr", "2e", 0.672, 0.25, 0.6532], ["Te", "2e", 0.1108, 0.25, 0.3801], ["Te", "2e", 0.5544, 0.25, 0.3642], ["Te", "2e", 0.7111, 0.25, 0.9537]], "relaxed_in": "r²SCAN+rVV10", "starting_structure": "a calculated one from the Open Quantum Materials Database"}, "ground_state": {"method": "r²SCAN+rVV10", "program": "our DFT code", "energy_above_hull_meV_per_atom": 54, "magnetic_order": "antiferromagnetic"}, "notes_on_the_results": {"notes": ["The remaining notes are on the crystal's structure and ground state.", "Calculated moments can open a gap as narrow as this crystal's in one that is really a metal, as r²SCAN's do in TaSe₂, though a real gap may also be wider."]}, "run_times": {"this_property": ["Our DFT code, r²SCAN+rVV10 single point with Bader charges (24 atoms, 144 k-points, spin-polarised): 3.0 min on 16 vCPUs (AMD EPYC)."]}}